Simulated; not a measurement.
{"formula": "V3O4F2", "space_group": "C2/m", "property": "orbital make-up of the electronic states", "method": {"name": "r²SCAN+U (U = 1 eV on V), with Löwdin's projections of the states", "program": "our DFT code", "known_error": "In our tests on eleven compounds of Cr to Ni, VASP's U, which acts on other orbitals than our DFT code's, gave the d states 1 to 9 points more of the valence edge, in one made the lowest empty state another band's, and moved the d states' centre up by up to 0.4 eV and the anion's p down by up to 0.6 in the five where those were compared, while another choice of orbitals often changes a share by 10 to 60% of itself."}, "notes": ["Our DFT code projects the states on free atoms' orbitals, made orthogonal by Löwdin's method, and our own script averages over energy, so counts and shares are approximate.", "A shell's centre is the mean energy of the middle 80% of its filled states, over all its element's atoms, and its marks are the means around their 10% and 90% points. Its count includes its share of the bonds, so a formally empty shell has one too.", "What a shell has below the lowest energy that is counted, as in the 2s bands of N, O and F, is left out, so its count can be short.", "Energies are from the valence-band top, and states are counted down to −12 eV. A shell may have gaps between its marks, so its centre is a mean and needn't be a level. Weight in a distant band can pull a mark far out, and the centre too.", "The U lowers the filled states of the shell that it acts on and raises the empty ones, so these figures depend on its size.", "The shares of the highest filled and the lowest empty state are means over any states that are degenerate with them. Those within 0.3 eV can differ, since a flatter band nearby can outweigh that state.", "The rest of the states lies in shells that aren't named, such as most elements' outer s, or in no orbital, as between the atoms. Most metals' empty p shells aren't projected on, so their neighbours' counts and shares take in part of that weight.", "The remaining notes are on the crystal's structure and ground state.", "In our tests on oxides, the gap in r²SCAN with a U missed measured ones by 0.5 eV on average, and was about as often too wide as too narrow.", "r²SCAN+U can choose the wrong magnetic order, or give one to a crystal that really has none."], "caution": "The crystal's structure or ground state is in some doubt; see the notes after the results.", "values": {"filled_shells": {"V 3d": {"electrons_per_atom": 3.0, "centre_eV": -2.96, "lower_mark_eV": -6.6, "upper_mark_eV": -0.4}, "O 2p": {"electrons_per_atom": 4.9, "centre_eV": -4.26, "lower_mark_eV": -6.3, "upper_mark_eV": -2.5}, "F 2p": {"electrons_per_atom": 5.6, "centre_eV": -6.42, "lower_mark_eV": -7.5, "upper_mark_eV": -4.5}}, "shares_within_0.3_eV_of_the_valence_band_top_percent": {"V 3d": 76, "O 2p": 19, "F 2p": 3, "the rest": 2}, "shares_within_0.3_eV_of_the_conduction_band_bottom_percent": {"V 3d": 87, "O 2p": 10, "F 2p": 1, "the rest": 2}, "shares_of_the_highest_filled_state_percent": {"V 3d": 70, "O 2p": 28, "F 2p": 1, "the rest": 2}, "shares_of_the_lowest_empty_state_percent": {"V 3d": 92, "O 2p": 7, "the rest": 1}, "other_spins_edge_below_the_valence_band_top_eV": 0.41, "other_spins_edge_above_the_conduction_band_bottom_eV": 0.43, "top_and_bottom_have_opposite_spins": false}, "structure": {"cell": {"a": 6.848, "b": 6.323, "c": 8.885, "beta": 90.25}, "sites": [["V", "2a", 0, 0, 0], ["V", "2d", 0, 0.5, 0.5], ["V", "4i", 0.0001, 0, 0.3251], ["V", "4i", 0.452, 0, 0.1653], ["O", "4g", 0, 0.3072, 0], ["O", "4i", 0.1981, 0, 0.165], ["O", "8j", 0.0039, 0.3021, 0.6693], ["F", "4i", 0.1952, 0, 0.4994], ["F", "4i", 0.2041, 0, 0.8358]], "relaxed_in": "r²SCAN+U (U = 1 eV on V)", "starting_structure": "a calculated one from the Materials Project"}, "ground_state": {"method": "r²SCAN+U", "program": "our DFT code", "energy_above_hull_meV_per_atom": 26, "magnetic_order": "ferrimagnetic", "kind_of_order_is_decided_in_this_method": false}, "notes_on_the_results": {"notes": ["The remaining notes are on the crystal's structure and ground state.", "Another structure of this formula, one from the Materials Project in space group Pmn2_1, lies 25 meV per atom below the crystal.", "The magnetic order is undecided, since the lowest states are too close to rank with confidence.", "The gap depends on the order: in r²SCAN+U and on the same k-points, another state, with a net moment of 5.0 μB per formula unit, has a gap that is 0.06 eV narrower.", "The electrons with a U may settle in several states, and this is the lowest that a search found in this cell."]}, "run_times": {"this_property": ["Our DFT code, r²SCAN+U single point with density of states (18 atoms, 196 k-points, 1,008-point k-mesh for the density of states, spin-polarised): 49 s on 16 vCPUs (AMD EPYC)."]}}